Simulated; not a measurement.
{"formula": "C10H16CdN2O4S4", "space_group": "P-1", "property": "infrared spectrum", "method": {"name": "r²SCAN+rVV10, from the harmonic vibrations at Γ and the Born charges, with the response to a field in r²SCAN", "program": "dft", "known_error": "In our tests of r²SCAN on 200 measured infrared and Raman lines of 41 crystals, half of the frequencies were within 1.6% and nine in ten within 7%, soft ones worst, but no intensity was compared with a measurement."}, "notes": ["By symmetry, the optical modes are 54Ag, seen in Raman spectra alone; and 54Au, seen in infrared spectra alone.", "Only a few kinds of bond are examined in naming a mode's motion, so it may also stretch others.", "The lines are at their harmonic, transverse frequencies. Stability away from Γ wasn't calculated. Intensities are areas, averaged over directions and for a mole of the formula as it's written. A relative one has the largest as 100, and is null where symmetry forbids the line. Only the main shares of the kinetic energy are given.", "Harmonic stretches of bonds to H lie several per cent above the real ones.", "The remaining notes are on the crystal's structure and ground state.", "The gap in r²SCAN+rVV10 is typically 20 to 30% too narrow, by our tests."], "values": {"infrared_active_lines": 54, "strongest_line_cm-1": 2142, "its_intensity_km_per_mol": 2445, "total_intensity_km_per_mol": 6270, "highest_polar_longitudinal_frequency_cm-1": 3139, "lines": [{"frequency_cm-1": 53, "symmetry": "Ag", "relative_intensity": null, "raman_active": true, "kinetic_energy": "O 39%, S 38%, C 18%"}, {"frequency_cm-1": 54, "symmetry": "Au", "relative_intensity": 0, "raman_active": false, "kinetic_energy": "Cd 32%, C 29%, S 22%"}, {"frequency_cm-1": 64, "symmetry": "Au", "relative_intensity": 0, "raman_active": false, "kinetic_energy": "Cd 38%, C 24%, S 23%"}, {"frequency_cm-1": 74, "symmetry": "Ag", "relative_intensity": null, "raman_active": true, "kinetic_energy": "C 57%, S 21%"}, {"frequency_cm-1": 76, "symmetry": "Au", "relative_intensity": 0, "raman_active": false, "kinetic_energy": "S 35%, O 21%, C 19%"}, {"frequency_cm-1": 84, "symmetry": "Ag", "relative_intensity": null, "raman_active": true, "kinetic_energy": "O 32%, S 26%, C 23%"}, {"frequency_cm-1": 86, "symmetry": "Au", "relative_intensity": 0, "raman_active": false, "kinetic_energy": "C 32%, Cd 27%, O 18%"}, {"frequency_cm-1": 94, "symmetry": "Ag", "relative_intensity": null, "raman_active": true, "kinetic_energy": "O 45%, C 27%, S 20%"}, {"frequency_cm-1": 95, "symmetry": "Au", "relative_intensity": 1, "raman_active": false, "kinetic_energy": "S 36%, C 22%, O 19%"}, {"frequency_cm-1": 100, "symmetry": "Au", "relative_intensity": 1, "raman_active": false, "kinetic_energy": "C 41%, O 26%", "motion": "turns C₄H₈O₂S groups"}, {"frequency_cm-1": 103, "symmetry": "Ag", "relative_intensity": null, "raman_active": true, "kinetic_energy": "C 43%, S 32%"}, {"frequency_cm-1": 106, "symmetry": "Ag", "relative_intensity": null, "raman_active": true, "kinetic_energy": "S 40%, C 28%, N 21%"}, {"frequency_cm-1": 113, "symmetry": "Au", "relative_intensity": 4, "raman_active": false, "kinetic_energy": "O 27%, C 23%, N 19%"}, {"frequency_cm-1": 121, "symmetry": "Au", "relative_intensity": 2, "raman_active": false, "kinetic_energy": "C 33%, N 25%, H 15%"}, {"frequency_cm-1": 123, "symmetry": "Ag", "relative_intensity": null, "raman_active": true, "kinetic_energy": "S 39%, N 36%, C 19%", "motion": "shifts SCN groups"}, {"frequency_cm-1": 124, "symmetry": "Au", "relative_intensity": 3, "raman_active": false, "kinetic_energy": "N 51%, C 21%"}, {"frequency_cm-1": 126, "symmetry": "Ag", "relative_intensity": null, "raman_active": true, "kinetic_energy": "C 33%, S 33%, N 18%"}, {"frequency_cm-1": 130, "symmetry": "Ag", "relative_intensity": null, "raman_active": true, "kinetic_energy": "C 42%, O 26%, H 21%", "motion": "turns C₄H₈O₂S groups"}, {"frequency_cm-1": 142, "symmetry": "Ag", "relative_intensity": null, "raman_active": true, "kinetic_energy": "C 42%, O 21%, H 20%"}, {"frequency_cm-1": 162, "symmetry": "Ag", "relative_intensity": null, "raman_active": true, "kinetic_energy": "N 47%, S 42%", "motion": "turns SCN groups"}, {"frequency_cm-1": 164, "symmetry": "Au", "relative_intensity": 0, "raman_active": false, "kinetic_energy": "C 32%, O 21%, Cd 21%"}, {"frequency_cm-1": 193, "symmetry": "Au", "relative_intensity": 0, "raman_active": false, "kinetic_energy": "S 60%, Cd 27%"}, {"frequency_cm-1": 201, "symmetry": "Ag", "relative_intensity": null, "raman_active": true, "kinetic_energy": "S 34%, N 34%, C 28%", "motion": "shifts SCN groups"}, {"frequency_cm-1": 223, "symmetry": "Au", "relative_intensity": 5, "raman_active": false, "kinetic_energy": "S 36%, Cd 29%, N 24%"}, {"frequency_cm-1": 270, "symmetry": "Ag", "relative_intensity": null, "raman_active": true, "kinetic_energy": "O 37%, C 31%, H 30%", "motion": "bends C₄H₈O₂S groups"}, {"frequency_cm-1": 276, "symmetry": "Au", "relative_intensity": 0, "raman_active": false, "kinetic_energy": "O 34%, C 32%, H 31%", "motion": "bends C₄H₈O₂S groups"}, {"frequency_cm-1": 333, "symmetry": "Au", "relative_intensity": 0, "raman_active": false, "kinetic_energy": "H 39%, O 30%, C 27%", "motion": "bends C₄H₈O₂S groups"}, {"frequency_cm-1": 336, "symmetry": "Ag", "relative_intensity": null, "raman_active": true, "kinetic_energy": "H 39%, O 32%, C 26%", "motion": "bends C₄H₈O₂S groups"}, {"frequency_cm-1": 370, "symmetry": "Ag", "relative_intensity": null, "raman_active": true, "kinetic_energy": "O 37%, C 30%, H 25%", "motion": "bends C₄H₈O₂S groups"}, {"frequency_cm-1": 374, "symmetry": "Au", "relative_intensity": 2, "raman_active": false, "kinetic_energy": "O 39%, C 31%, H 23%", "motion": "bends C₄H₈O₂S groups"}, {"frequency_cm-1": 400, "symmetry": "Ag", "relative_intensity": null, "raman_active": true, "kinetic_energy": "O 52%, C 23%, H 16%", "motion": "bends C₄H₈O₂S groups"}, {"frequency_cm-1": 402, "symmetry": "Au", "relative_intensity": 2, "raman_active": false, "kinetic_energy": "O 46%, C 23%, H 19%", "motion": "bends C₄H₈O₂S groups"}, {"frequency_cm-1": 438, "symmetry": "Au", "relative_intensity": 7, "raman_active": false, "kinetic_energy": "O 50%, C 29%", "motion": "bends C₄H₈O₂S groups"}, {"frequency_cm-1": 442, "symmetry": "Ag", "relative_intensity": null, "raman_active": true, "kinetic_energy": "O 50%, C 29%", "motion": "bends C₄H₈O₂S groups"}, {"frequency_cm-1": 465, "symmetry": "Ag", "relative_intensity": null, "raman_active": true, "kinetic_energy": "C 76%, N 19%", "motion": "bends SCN groups"}, {"frequency_cm-1": 467, "symmetry": "Au", "relative_intensity": 0, "raman_active": false, "kinetic_energy": "C 76%, N 19%", "motion": "bends SCN groups"}, {"frequency_cm-1": 473, "symmetry": "Au", "relative_intensity": 0, "raman_active": false, "kinetic_energy": "C 72%, N 20%", "motion": "bends SCN groups"}, {"frequency_cm-1": 487, "symmetry": "Ag", "relative_intensity": null, "raman_active": true, "kinetic_energy": "C 73%, N 19%", "motion": "bends SCN groups"}, {"frequency_cm-1": 523, "symmetry": "Au", "relative_intensity": 1, "raman_active": false, "kinetic_energy": "C 49%, H 41%", "motion": "bends C₄H₈O₂S groups"}, {"frequency_cm-1": 526, "symmetry": "Ag", "relative_intensity": null, "raman_active": true, "kinetic_energy": "C 51%, H 41%", "motion": "bends C₄H₈O₂S groups"}, {"frequency_cm-1": 560, "symmetry": "Au", "relative_intensity": 2, "raman_active": false, "kinetic_energy": "O 37%, S 29%, C 25%", "motion": "bends C₄H₈O₂S groups"}, {"frequency_cm-1": 561, "symmetry": "Ag", "relative_intensity": null, "raman_active": true, "kinetic_energy": "O 37%, S 29%, C 25%", "motion": "bends C₄H₈O₂S groups"}, {"frequency_cm-1": 661, "symmetry": "Ag", "relative_intensity": null, "raman_active": true, "kinetic_energy": "C 57%, H 21%", "motion": "stretches C–S symmetrically"}, {"frequency_cm-1": 663, "symmetry": "Au", "relative_intensity": 0, "raman_active": false, "kinetic_energy": "C 57%, H 20%", "motion": "stretches C–S symmetrically"}, {"frequency_cm-1": 725, "symmetry": "Au", "relative_intensity": 9, "raman_active": false, "kinetic_energy": "S 34%, H 33%, C 30%"}, {"frequency_cm-1": 726, "symmetry": "Ag", "relative_intensity": null, "raman_active": true, "kinetic_energy": "S 35%, H 33%, C 29%"}, {"frequency_cm-1": 802, "symmetry": "Au", "relative_intensity": 0, "raman_active": false, "kinetic_energy": "H 65%, C 34%", "motion": "bends C₄H₈O₂S groups"}, {"frequency_cm-1": 805, "symmetry": "Ag", "relative_intensity": null, "raman_active": true, "kinetic_energy": "H 64%, C 34%", "motion": "bends C₄H₈O₂S groups"}, {"frequency_cm-1": 826, "symmetry": "Au", "relative_intensity": 0, "raman_active": false, "kinetic_energy": "N 39%, S 38%, C 22%", "motion": "stretches C–S"}, {"frequency_cm-1": 828, "symmetry": "Ag", "relative_intensity": null, "raman_active": true, "kinetic_energy": "N 39%, S 38%, C 22%", "motion": "stretches C–S"}, {"frequency_cm-1": 889, "symmetry": "Ag", "relative_intensity": null, "raman_active": true, "kinetic_energy": "C 63%, H 37%", "motion": "stretches C–C symmetrically"}, {"frequency_cm-1": 890, "symmetry": "Au", "relative_intensity": 0, "raman_active": false, "kinetic_energy": "C 64%, H 35%", "motion": "stretches C–C symmetrically"}, {"frequency_cm-1": 914, "symmetry": "Ag", "relative_intensity": null, "raman_active": true, "kinetic_energy": "H 65%, C 30%", "motion": "bends C₄H₈O₂S groups"}, {"frequency_cm-1": 919, "symmetry": "Au", "relative_intensity": 4, "raman_active": false, "kinetic_energy": "H 55%, C 36%", "motion": "bends C₄H₈O₂S groups"}, {"frequency_cm-1": 924, "symmetry": "Au", "relative_intensity": 0, "raman_active": false, "kinetic_energy": "C 53%, H 41%", "motion": "bends C₄H₈O₂S groups"}, {"frequency_cm-1": 924, "symmetry": "Ag", "relative_intensity": null, "raman_active": true, "kinetic_energy": "C 59%, H 31%", "motion": "bends C₄H₈O₂S groups"}, {"frequency_cm-1": 974, "symmetry": "Au", "relative_intensity": 0, "raman_active": false, "kinetic_energy": "H 51%, C 47%", "motion": "bends C₄H₈O₂S groups"}, {"frequency_cm-1": 976, "symmetry": "Ag", "relative_intensity": null, "raman_active": true, "kinetic_energy": "H 51%, C 47%", "motion": "bends C₄H₈O₂S groups"}, {"frequency_cm-1": 1000, "symmetry": "Ag", "relative_intensity": null, "raman_active": true, "kinetic_energy": "H 71%, C 26%", "motion": "bends C₄H₈O₂S groups"}, {"frequency_cm-1": 1002, "symmetry": "Au", "relative_intensity": 0, "raman_active": false, "kinetic_energy": "H 72%, C 27%", "motion": "bends C₄H₈O₂S groups"}, {"frequency_cm-1": 1036, "symmetry": "Ag", "relative_intensity": null, "raman_active": true, "kinetic_energy": "H 50%, C 49%"}, {"frequency_cm-1": 1036, "symmetry": "Au", "relative_intensity": 0, "raman_active": false, "kinetic_energy": "H 52%, C 48%"}, {"frequency_cm-1": 1080, "symmetry": "Ag", "relative_intensity": null, "raman_active": true, "kinetic_energy": "H 54%, O 31%", "motion": "bends C₄H₈O₂S groups"}, {"frequency_cm-1": 1084, "symmetry": "Au", "relative_intensity": 18, "raman_active": false, "kinetic_energy": "H 57%, O 29%", "motion": "bends C₄H₈O₂S groups"}, {"frequency_cm-1": 1096, "symmetry": "Ag", "relative_intensity": null, "raman_active": true, "kinetic_energy": "H 43%, O 36%"}, {"frequency_cm-1": 1098, "symmetry": "Au", "relative_intensity": 15, "raman_active": false, "kinetic_energy": "H 42%, O 36%, S 15%"}, {"frequency_cm-1": 1137, "symmetry": "Au", "relative_intensity": 10, "raman_active": false, "kinetic_energy": "H 58%, C 30%", "motion": "bends C₄H₈O₂S groups"}, {"frequency_cm-1": 1137, "symmetry": "Ag", "relative_intensity": null, "raman_active": true, "kinetic_energy": "H 61%, C 29%", "motion": "bends C₄H₈O₂S groups"}, {"frequency_cm-1": 1209, "symmetry": "Au", "relative_intensity": 0, "raman_active": false, "kinetic_energy": "H 66%, C 33%", "motion": "bends C₄H₈O₂S groups"}, {"frequency_cm-1": 1213, "symmetry": "Ag", "relative_intensity": null, "raman_active": true, "kinetic_energy": "H 66%, C 33%", "motion": "bends C₄H₈O₂S groups"}, {"frequency_cm-1": 1219, "symmetry": "Au", "relative_intensity": 2, "raman_active": false, "kinetic_energy": "H 64%, C 32%", "motion": "bends C₄H₈O₂S groups"}, {"frequency_cm-1": 1224, "symmetry": "Ag", "relative_intensity": null, "raman_active": true, "kinetic_energy": "H 67%, C 33%", "motion": "bends C₄H₈O₂S groups"}, {"frequency_cm-1": 1256, "symmetry": "Au", "relative_intensity": 26, "raman_active": false, "kinetic_energy": "H 36%, O 30%, S 23%"}, {"frequency_cm-1": 1266, "symmetry": "Ag", "relative_intensity": null, "raman_active": true, "kinetic_energy": "H 44%, O 24%, S 19%"}, {"frequency_cm-1": 1284, "symmetry": "Ag", "relative_intensity": null, "raman_active": true, "kinetic_energy": "H 72%, C 18%", "motion": "bends C₄H₈O₂S groups"}, {"frequency_cm-1": 1289, "symmetry": "Au", "relative_intensity": 6, "raman_active": false, "kinetic_energy": "H 71%, C 25%", "motion": "bends C₄H₈O₂S groups"}, {"frequency_cm-1": 1295, "symmetry": "Au", "relative_intensity": 12, "raman_active": false, "kinetic_energy": "H 52%, O 17%, S 16%", "motion": "bends C₄H₈O₂S groups"}, {"frequency_cm-1": 1296, "symmetry": "Ag", "relative_intensity": null, "raman_active": true, "kinetic_energy": "H 41%, O 24%, S 21%"}, {"frequency_cm-1": 1327, "symmetry": "Au", "relative_intensity": 2, "raman_active": false, "kinetic_energy": "H 69%, C 26%", "motion": "bends C₄H₈O₂S groups"}, {"frequency_cm-1": 1328, "symmetry": "Ag", "relative_intensity": null, "raman_active": true, "kinetic_energy": "H 71%, C 29%", "motion": "bends C₄H₈O₂S groups"}, {"frequency_cm-1": 1349, "symmetry": "Au", "relative_intensity": 0, "raman_active": false, "kinetic_energy": "H 79%, C 21%", "motion": "bends C₄H₈O₂S groups"}, {"frequency_cm-1": 1350, "symmetry": "Ag", "relative_intensity": null, "raman_active": true, "kinetic_energy": "H 78%, C 22%", "motion": "bends C₄H₈O₂S groups"}, {"frequency_cm-1": 1423, "symmetry": "Au", "relative_intensity": 1, "raman_active": false, "kinetic_energy": "H 92%", "motion": "bends C₄H₈O₂S groups"}, {"frequency_cm-1": 1427, "symmetry": "Ag", "relative_intensity": null, "raman_active": true, "kinetic_energy": "H 91%", "motion": "bends C₄H₈O₂S groups"}, {"frequency_cm-1": 1442, "symmetry": "Au", "relative_intensity": 3, "raman_active": false, "kinetic_energy": "H 93%", "motion": "bends C₄H₈O₂S groups"}, {"frequency_cm-1": 1444, "symmetry": "Ag", "relative_intensity": null, "raman_active": true, "kinetic_energy": "H 93%", "motion": "bends C₄H₈O₂S groups"}, {"frequency_cm-1": 1476, "symmetry": "Au", "relative_intensity": 1, "raman_active": false, "kinetic_energy": "H 93%", "motion": "bends C₄H₈O₂S groups"}, {"frequency_cm-1": 1480, "symmetry": "Ag", "relative_intensity": null, "raman_active": true, "kinetic_energy": "H 93%", "motion": "bends C₄H₈O₂S groups"}, {"frequency_cm-1": 1484, "symmetry": "Au", "relative_intensity": 0, "raman_active": false, "kinetic_energy": "H 92%", "motion": "bends C₄H₈O₂S groups"}, {"frequency_cm-1": 1486, "symmetry": "Ag", "relative_intensity": null, "raman_active": true, "kinetic_energy": "H 92%", "motion": "bends C₄H₈O₂S groups"}, {"frequency_cm-1": 2138, "symmetry": "Ag", "relative_intensity": null, "raman_active": true, "kinetic_energy": "C 60%, N 40%", "motion": "stretches C–N"}, {"frequency_cm-1": 2142, "symmetry": "Au", "relative_intensity": 100, "raman_active": false, "kinetic_energy": "C 60%, N 40%", "motion": "stretches C–N"}, {"frequency_cm-1": 3038, "symmetry": "Au", "relative_intensity": 2, "raman_active": false, "kinetic_energy": "H 94%", "motion": "stretches C–H"}, {"frequency_cm-1": 3039, "symmetry": "Ag", "relative_intensity": null, "raman_active": true, "kinetic_energy": "H 94%", "motion": "stretches C–H"}, {"frequency_cm-1": 3049, "symmetry": "Ag", "relative_intensity": null, "raman_active": true, "kinetic_energy": "H 95%", "motion": "stretches C–H symmetrically"}, {"frequency_cm-1": 3049, "symmetry": "Au", "relative_intensity": 0, "raman_active": false, "kinetic_energy": "H 95%", "motion": "stretches C–H symmetrically"}, {"frequency_cm-1": 3063, "symmetry": "Ag", "relative_intensity": null, "raman_active": true, "kinetic_energy": "H 95%", "motion": "stretches C–H symmetrically"}, {"frequency_cm-1": 3063, "symmetry": "Au", "relative_intensity": 3, "raman_active": false, "kinetic_energy": "H 95%", "motion": "stretches C–H symmetrically"}, {"frequency_cm-1": 3071, "symmetry": "Ag", "relative_intensity": null, "raman_active": true, "kinetic_energy": "H 95%", "motion": "stretches C–H symmetrically"}, {"frequency_cm-1": 3071, "symmetry": "Au", "relative_intensity": 0, "raman_active": false, "kinetic_energy": "H 95%", "motion": "stretches C–H symmetrically"}, {"frequency_cm-1": 3112, "symmetry": "Ag", "relative_intensity": null, "raman_active": true, "kinetic_energy": "H 91%", "motion": "stretches C–H antisymmetrically"}, {"frequency_cm-1": 3113, "symmetry": "Au", "relative_intensity": 0, "raman_active": false, "kinetic_energy": "H 91%", "motion": "stretches C–H antisymmetrically"}, {"frequency_cm-1": 3118, "symmetry": "Ag", "relative_intensity": null, "raman_active": true, "kinetic_energy": "H 91%", "motion": "stretches C–H antisymmetrically"}, {"frequency_cm-1": 3118, "symmetry": "Au", "relative_intensity": 0, "raman_active": false, "kinetic_energy": "H 91%", "motion": "stretches C–H antisymmetrically"}, {"frequency_cm-1": 3134, "symmetry": "Ag", "relative_intensity": null, "raman_active": true, "kinetic_energy": "H 90%", "motion": "stretches C–H antisymmetrically"}, {"frequency_cm-1": 3135, "symmetry": "Au", "relative_intensity": 2, "raman_active": false, "kinetic_energy": "H 90%", "motion": "stretches C–H antisymmetrically"}, {"frequency_cm-1": 3139, "symmetry": "Au", "relative_intensity": 0, "raman_active": false, "kinetic_energy": "H 90%", "motion": "stretches C–H antisymmetrically"}, {"frequency_cm-1": 3140, "symmetry": "Ag", "relative_intensity": null, "raman_active": true, "kinetic_energy": "H 90%", "motion": "stretches C–H antisymmetrically"}]}, "structure": {"cell": {"a": 5.957, "b": 8.532, "c": 9.362, "alpha": 121.98, "beta": 99.22, "gamma": 93.58}, "sites": [["N", "2i", 0.3613, 0.1417, 0.1524], ["H", "2i", 0.018, 0.4406, 0.8013], ["H", "2i", 0.0156, 0.74, 0.4233], ["H", "2i", 0.3079, 0.4932, 0.3434], ["H", "2i", 0.3468, 0.4775, 0.0785], ["H", "2i", 0.4296, 0.1066, 0.7016], ["H", "2i", 0.3781, 0.4193, 0.778], ["H", "2i", 0.4388, 0.7326, 0.4727], ["H", "2i", 0.4215, 0.761, 0.0759], ["Cd", "1a", 0, 0, 0], ["C", "2i", 0.0993, 0.6773, 0.3148], ["C", "2i", 0.3315, 0.6228, 0.3466], ["C", "2i", 0.4435, 0.6007, 0.202], ["C", "2i", 0.4311, 0.7788, 0.2009], ["C", "2i", 0.4382, 0.807, 0.8038], ["O", "2i", -0.0102, 0.8138, 0.1203], ["O", "2i", 0.2145, 0.0366, 0.423], ["S", "2i", 0.1609, 0.729, 0.7355], ["S", "2i", 0.1673, 0.8497, 0.2677]], "relaxed_in": "r²SCAN+rVV10", "starting_structure": "a measured one from the Crystallography Open Database"}, "ground_state": {"method": "r²SCAN+rVV10", "program": "dft", "energy_above_hull_meV_per_atom": 218, "magnetic_order": "none"}, "notes_on_the_results": {"notes": ["The Born charges, as means over directions and each element's atoms, are −1.34 for N, 0.06 for H, 2.66 for Cd, 0.10 for C, −1.33 for O and 0.84 for S. A line's dipole needn't follow from the mean Born charges, since their principal values run from −2.84 to −0.53 for N, from 2.11 to 3.42 for Cd, from −0.35 to 2.81 for C, from −2.48 to −0.81 for O and from −1.60 to 3.00 for S.", "The remaining notes are on the crystal's structure and ground state.", "Its volume ends 8% smaller than in the measured structure from which it began. The calculation leaves out thermal and zero-point expansion."]}, "run_times": {"this_property": ["r²SCAN+rVV10 finite-difference Γ-point phonons with their ground state (37 atoms, 36 k-points): 13 min on 16 vCPUs (Intel Xeon).", "r²SCAN DFPT permittivity and Born charges with their ground state (37 atoms, 36 k-points, further k-points of its own for the field's response): 17 s on 16 vCPUs (Intel Xeon).", "Together these used 3.6 vCPU-hours."]}}